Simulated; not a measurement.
{"formula": "CsNa2Be6(BO3)5", "space_group": "C2", "property": "infrared spectrum", "method": {"name": "r²SCAN, from the harmonic vibrations at Γ and the Born charges", "program": "dft", "known_error": "In our tests of r²SCAN on 200 measured infrared and Raman lines of 41 crystals, half of the frequencies were within 1.6% and nine in ten within 7%, soft ones worst, but no intensity was compared with a measurement."}, "notes": ["By symmetry, the optical modes are 41A + 43B, seen in both Raman and infrared spectra.", "Only a few kinds of bond are examined in naming a mode's motion, so it may also stretch others.", "The lines are at their harmonic, transverse frequencies. Stability away from Γ wasn't calculated. Intensities are areas, averaged over directions and for a mole of the formula as it's written. A relative one has the largest as 100. Brackets give the direction of the field that is absorbed. Only the main shares of the kinetic energy are given.", "The remaining notes are on the crystal's structure and ground state.", "The gap in r²SCAN is typically 20 to 30% too narrow, by our tests."], "caution": "Some of these results are doubtful; see the notes after them.", "values": {"infrared_active_lines": 84, "strongest_line_cm-1": 1308, "its_intensity_km_per_mol": 2454, "total_intensity_km_per_mol": 22758, "highest_polar_longitudinal_frequency_cm-1": 1479, "lines": [{"frequency_cm-1": 45, "symmetry": "B (⊥ b)", "relative_intensity": 0, "raman_active": true, "kinetic_energy": "Cs 63%, O 26%"}, {"frequency_cm-1": 45, "symmetry": "A (∥ b)", "relative_intensity": 0, "raman_active": true, "kinetic_energy": "Cs 73%, O 16%"}, {"frequency_cm-1": 47, "symmetry": "B (⊥ b)", "relative_intensity": 0, "raman_active": true, "kinetic_energy": "O 70%"}, {"frequency_cm-1": 65, "symmetry": "B (⊥ b)", "relative_intensity": 0, "raman_active": true, "kinetic_energy": "Cs 70%, O 20%"}, {"frequency_cm-1": 74, "symmetry": "A (∥ b)", "relative_intensity": 0, "raman_active": true, "kinetic_energy": "O 71%"}, {"frequency_cm-1": 99, "symmetry": "B (⊥ b)", "relative_intensity": 0, "raman_active": true, "kinetic_energy": "O 82%"}, {"frequency_cm-1": 103, "symmetry": "A (∥ b)", "relative_intensity": 0, "raman_active": true, "kinetic_energy": "O 79%", "motion": "shifts BO₃ groups"}, {"frequency_cm-1": 115, "symmetry": "A (∥ b)", "relative_intensity": 1, "raman_active": true, "kinetic_energy": "O 77%, Na 16%", "motion": "turns BO₃ groups"}, {"frequency_cm-1": 145, "symmetry": "A (∥ b)", "relative_intensity": 4, "raman_active": true, "kinetic_energy": "Na 56%, O 39%"}, {"frequency_cm-1": 158, "symmetry": "B (⊥ b)", "relative_intensity": 0, "raman_active": true, "kinetic_energy": "O 55%, Na 39%"}, {"frequency_cm-1": 164, "symmetry": "A (∥ b)", "relative_intensity": 0, "raman_active": true, "kinetic_energy": "Na 81%"}, {"frequency_cm-1": 168, "symmetry": "B (⊥ b)", "relative_intensity": 5, "raman_active": true, "kinetic_energy": "Na 62%, O 33%"}, {"frequency_cm-1": 181, "symmetry": "B (⊥ b)", "relative_intensity": 0, "raman_active": true, "kinetic_energy": "Na 69%, O 28%"}, {"frequency_cm-1": 187, "symmetry": "A (∥ b)", "relative_intensity": 0, "raman_active": true, "kinetic_energy": "O 84%", "motion": "turns BO₃ groups"}, {"frequency_cm-1": 201, "symmetry": "B (⊥ b)", "relative_intensity": 0, "raman_active": true, "kinetic_energy": "O 70%, Na 21%"}, {"frequency_cm-1": 211, "symmetry": "A (∥ b)", "relative_intensity": 0, "raman_active": true, "kinetic_energy": "Na 87%"}, {"frequency_cm-1": 214, "symmetry": "B (⊥ b)", "relative_intensity": 0, "raman_active": true, "kinetic_energy": "O 66%, Na 16%", "motion": "shifts BO₃ groups"}, {"frequency_cm-1": 226, "symmetry": "A (∥ b)", "relative_intensity": 0, "raman_active": true, "kinetic_energy": "O 77%", "motion": "shifts BO₃ groups"}, {"frequency_cm-1": 233, "symmetry": "B (⊥ b)", "relative_intensity": 3, "raman_active": true, "kinetic_energy": "O 51%, Na 40%"}, {"frequency_cm-1": 234, "symmetry": "A (∥ b)", "relative_intensity": 0, "raman_active": true, "kinetic_energy": "O 71%", "motion": "shifts BO₃ groups"}, {"frequency_cm-1": 256, "symmetry": "B (⊥ b)", "relative_intensity": 1, "raman_active": true, "kinetic_energy": "O 76%", "motion": "shifts BO₃ groups"}, {"frequency_cm-1": 258, "symmetry": "A (∥ b)", "relative_intensity": 0, "raman_active": true, "kinetic_energy": "O 85%", "motion": "turns BO₃ groups"}, {"frequency_cm-1": 266, "symmetry": "B (⊥ b)", "relative_intensity": 4, "raman_active": true, "kinetic_energy": "O 78%"}, {"frequency_cm-1": 309, "symmetry": "A (∥ b)", "relative_intensity": 0, "raman_active": true, "kinetic_energy": "O 84%"}, {"frequency_cm-1": 312, "symmetry": "B (⊥ b)", "relative_intensity": 0, "raman_active": true, "kinetic_energy": "O 95%", "motion": "turns BO₃ groups"}, {"frequency_cm-1": 338, "symmetry": "A (∥ b)", "relative_intensity": 1, "raman_active": true, "kinetic_energy": "O 84%"}, {"frequency_cm-1": 357, "symmetry": "B (⊥ b)", "relative_intensity": 2, "raman_active": true, "kinetic_energy": "O 88%", "motion": "turns BO₃ groups"}, {"frequency_cm-1": 367, "symmetry": "A (∥ b)", "relative_intensity": 1, "raman_active": true, "kinetic_energy": "O 77%"}, {"frequency_cm-1": 373, "symmetry": "A (∥ b)", "relative_intensity": 0, "raman_active": true, "kinetic_energy": "O 80%"}, {"frequency_cm-1": 376, "symmetry": "B (⊥ b)", "relative_intensity": 0, "raman_active": true, "kinetic_energy": "O 82%"}, {"frequency_cm-1": 401, "symmetry": "B (⊥ b)", "relative_intensity": 2, "raman_active": true, "kinetic_energy": "O 74%, B 17%", "motion": "shifts BO₃ groups"}, {"frequency_cm-1": 409, "symmetry": "B (⊥ b)", "relative_intensity": 0, "raman_active": true, "kinetic_energy": "O 74%"}, {"frequency_cm-1": 436, "symmetry": "A (∥ b)", "relative_intensity": 1, "raman_active": true, "kinetic_energy": "O 77%, B 16%", "motion": "shifts BO₃ groups"}, {"frequency_cm-1": 465, "symmetry": "B (⊥ b)", "relative_intensity": 0, "raman_active": true, "kinetic_energy": "O 64%, Be 20%, B 16%"}, {"frequency_cm-1": 477, "symmetry": "A (∥ b)", "relative_intensity": 0, "raman_active": true, "kinetic_energy": "O 73%, Be 21%"}, {"frequency_cm-1": 515, "symmetry": "B (⊥ b)", "relative_intensity": 1, "raman_active": true, "kinetic_energy": "O 72%, Be 24%"}, {"frequency_cm-1": 527, "symmetry": "B (⊥ b)", "relative_intensity": 2, "raman_active": true, "kinetic_energy": "Be 63%, O 31%"}, {"frequency_cm-1": 540, "symmetry": "A (∥ b)", "relative_intensity": 0, "raman_active": true, "kinetic_energy": "Be 58%, O 35%"}, {"frequency_cm-1": 545, "symmetry": "A (∥ b)", "relative_intensity": 0, "raman_active": true, "kinetic_energy": "O 59%, Be 36%", "motion": "bends BO₃ groups"}, {"frequency_cm-1": 588, "symmetry": "A (∥ b)", "relative_intensity": 0, "raman_active": true, "kinetic_energy": "O 63%, Be 31%", "motion": "bends BO₃ groups"}, {"frequency_cm-1": 594, "symmetry": "B (⊥ b)", "relative_intensity": 4, "raman_active": true, "kinetic_energy": "O 67%, Be 22%", "motion": "bends BO₃ groups"}, {"frequency_cm-1": 616, "symmetry": "B (⊥ b)", "relative_intensity": 2, "raman_active": true, "kinetic_energy": "O 68%, B 17%"}, {"frequency_cm-1": 630, "symmetry": "B (⊥ b)", "relative_intensity": 7, "raman_active": true, "kinetic_energy": "Be 78%, O 17%", "motion": "stretches Be–O"}, {"frequency_cm-1": 639, "symmetry": "B (⊥ b)", "relative_intensity": 2, "raman_active": true, "kinetic_energy": "Be 46%, O 43%", "motion": "stretches Be–O"}, {"frequency_cm-1": 651, "symmetry": "A (∥ b)", "relative_intensity": 0, "raman_active": true, "kinetic_energy": "Be 47%, O 40%"}, {"frequency_cm-1": 669, "symmetry": "A (∥ b)", "relative_intensity": 73, "raman_active": true, "kinetic_energy": "Be 72%, O 23%", "motion": "stretches Be–O"}, {"frequency_cm-1": 682, "symmetry": "A (∥ b)", "relative_intensity": 8, "raman_active": true, "kinetic_energy": "Be 51%, O 42%", "motion": "stretches Be–O"}, {"frequency_cm-1": 683, "symmetry": "B (⊥ b)", "relative_intensity": 12, "raman_active": true, "kinetic_energy": "Be 41%, O 36%, B 23%", "motion": "stretches Be–O"}, {"frequency_cm-1": 693, "symmetry": "A (∥ b)", "relative_intensity": 9, "raman_active": true, "kinetic_energy": "Be 51%, O 26%, B 23%", "motion": "stretches Be–O"}, {"frequency_cm-1": 715, "symmetry": "B (⊥ b)", "relative_intensity": 7, "raman_active": true, "kinetic_energy": "B 56%, O 24%, Be 20%", "motion": "bends BO₃ groups"}, {"frequency_cm-1": 718, "symmetry": "A (∥ b)", "relative_intensity": 4, "raman_active": true, "kinetic_energy": "B 63%, O 24%", "motion": "bends BO₃ groups"}, {"frequency_cm-1": 723, "symmetry": "B (⊥ b)", "relative_intensity": 11, "raman_active": true, "kinetic_energy": "B 42%, O 32%, Be 26%", "motion": "bends BO₃ groups"}, {"frequency_cm-1": 728, "symmetry": "A (∥ b)", "relative_intensity": 9, "raman_active": true, "kinetic_energy": "O 37%, Be 33%, B 30%", "motion": "stretches Be–O"}, {"frequency_cm-1": 730, "symmetry": "B (⊥ b)", "relative_intensity": 38, "raman_active": true, "kinetic_energy": "Be 44%, O 33%, B 24%", "motion": "stretches Be–O"}, {"frequency_cm-1": 734, "symmetry": "B (⊥ b)", "relative_intensity": 13, "raman_active": true, "kinetic_energy": "O 51%, B 36%", "motion": "bends BO₃ groups"}, {"frequency_cm-1": 749, "symmetry": "B (⊥ b)", "relative_intensity": 1, "raman_active": true, "kinetic_energy": "O 70%, Be 15%", "motion": "bends BO₃ groups"}, {"frequency_cm-1": 755, "symmetry": "A (∥ b)", "relative_intensity": 15, "raman_active": true, "kinetic_energy": "Be 48%, O 28%, B 24%"}, {"frequency_cm-1": 766, "symmetry": "A (∥ b)", "relative_intensity": 0, "raman_active": true, "kinetic_energy": "O 55%, Be 43%", "motion": "stretches Be–O"}, {"frequency_cm-1": 768, "symmetry": "B (⊥ b)", "relative_intensity": 6, "raman_active": true, "kinetic_energy": "Be 54%, O 43%", "motion": "stretches Be–O"}, {"frequency_cm-1": 784, "symmetry": "A (∥ b)", "relative_intensity": 12, "raman_active": true, "kinetic_energy": "O 52%, Be 46%", "motion": "stretches Be–O"}, {"frequency_cm-1": 786, "symmetry": "B (⊥ b)", "relative_intensity": 15, "raman_active": true, "kinetic_energy": "O 47%, Be 38%, B 15%", "motion": "stretches Be–O"}, {"frequency_cm-1": 794, "symmetry": "B (⊥ b)", "relative_intensity": 25, "raman_active": true, "kinetic_energy": "Be 53%, O 45%", "motion": "stretches Be–O"}, {"frequency_cm-1": 798, "symmetry": "A (∥ b)", "relative_intensity": 12, "raman_active": true, "kinetic_energy": "O 55%, Be 43%", "motion": "stretches Be–O"}, {"frequency_cm-1": 815, "symmetry": "B (⊥ b)", "relative_intensity": 88, "raman_active": true, "kinetic_energy": "Be 57%, O 39%", "motion": "stretches Be–O"}, {"frequency_cm-1": 821, "symmetry": "A (∥ b)", "relative_intensity": 3, "raman_active": true, "kinetic_energy": "O 51%, Be 42%", "motion": "stretches Be–O"}, {"frequency_cm-1": 841, "symmetry": "B (⊥ b)", "relative_intensity": 35, "raman_active": true, "kinetic_energy": "Be 62%, O 35%", "motion": "stretches Be–O"}, {"frequency_cm-1": 882, "symmetry": "A (∥ b)", "relative_intensity": 0, "raman_active": true, "kinetic_energy": "Be 58%, O 37%", "motion": "stretches Be–O"}, {"frequency_cm-1": 888, "symmetry": "A (∥ b)", "relative_intensity": 0, "raman_active": true, "kinetic_energy": "O 51%, Be 47%", "motion": "stretches Be–O"}, {"frequency_cm-1": 922, "symmetry": "B (⊥ b)", "relative_intensity": 48, "raman_active": true, "kinetic_energy": "O 50%, Be 46%", "motion": "stretches Be–O"}, {"frequency_cm-1": 992, "symmetry": "A (∥ b)", "relative_intensity": 0, "raman_active": true, "kinetic_energy": "O 97%", "motion": "stretches B–O symmetrically"}, {"frequency_cm-1": 1043, "symmetry": "A (∥ b)", "relative_intensity": 0, "raman_active": true, "kinetic_energy": "O 78%, Be 21%", "motion": "stretches B–O symmetrically"}, {"frequency_cm-1": 1046, "symmetry": "B (⊥ b)", "relative_intensity": 0, "raman_active": true, "kinetic_energy": "O 72%, Be 26%", "motion": "stretches B–O symmetrically"}, {"frequency_cm-1": 1089, "symmetry": "B (⊥ b)", "relative_intensity": 2, "raman_active": true, "kinetic_energy": "O 57%, Be 29%", "motion": "stretches B–O"}, {"frequency_cm-1": 1089, "symmetry": "A (∥ b)", "relative_intensity": 0, "raman_active": true, "kinetic_energy": "O 54%, Be 29%, B 17%", "motion": "stretches B–O"}, {"frequency_cm-1": 1233, "symmetry": "B (⊥ b)", "relative_intensity": 77, "raman_active": true, "kinetic_energy": "B 61%, O 37%", "motion": "stretches B–O antisymmetrically"}, {"frequency_cm-1": 1254, "symmetry": "A (∥ b)", "relative_intensity": 0, "raman_active": true, "kinetic_energy": "B 59%, O 37%", "motion": "stretches B–O antisymmetrically"}, {"frequency_cm-1": 1297, "symmetry": "B (⊥ b)", "relative_intensity": 94, "raman_active": true, "kinetic_energy": "B 74%, O 25%", "motion": "stretches B–O antisymmetrically"}, {"frequency_cm-1": 1308, "symmetry": "A (∥ b)", "relative_intensity": 100, "raman_active": true, "kinetic_energy": "B 73%, O 26%", "motion": "stretches B–O antisymmetrically"}, {"frequency_cm-1": 1337, "symmetry": "B (⊥ b)", "relative_intensity": 38, "raman_active": true, "kinetic_energy": "B 73%, O 25%", "motion": "stretches B–O antisymmetrically"}, {"frequency_cm-1": 1340, "symmetry": "A (∥ b)", "relative_intensity": 26, "raman_active": true, "kinetic_energy": "B 73%, O 25%", "motion": "stretches B–O antisymmetrically"}, {"frequency_cm-1": 1365, "symmetry": "A (∥ b)", "relative_intensity": 0, "raman_active": true, "kinetic_energy": "B 70%, O 28%", "motion": "stretches B–O antisymmetrically"}, {"frequency_cm-1": 1388, "symmetry": "B (⊥ b)", "relative_intensity": 62, "raman_active": true, "kinetic_energy": "B 70%, O 29%", "motion": "stretches B–O antisymmetrically"}, {"frequency_cm-1": 1424, "symmetry": "B (⊥ b)", "relative_intensity": 29, "raman_active": true, "kinetic_energy": "B 69%, O 29%", "motion": "stretches B–O antisymmetrically"}, {"frequency_cm-1": 1476, "symmetry": "A (∥ b)", "relative_intensity": 0, "raman_active": true, "kinetic_energy": "B 67%, O 31%", "motion": "stretches B–O antisymmetrically"}]}, "structure": {"cell": {"a": 13.872, "b": 4.418, "c": 10.848, "beta": 103.19}, "sites": [["Cs", "2a", 0, 0.0036, 0], ["Na", "4c", 0.1859, 0.4817, 0.5412], ["Be", "4c", 0.0125, 0.4754, 0.6346], ["Be", "4c", 0.1423, 0.975, 0.7017], ["Be", "4c", 0.2426, 0.4783, 0.0777], ["B", "2b", 0, 0.9692, 0.5], ["B", "4c", 0.1619, 0.4763, 0.8357], ["B", "4c", 0.1661, 0.4908, 0.2758], ["O", "2b", 0, 0.2784, 0.5], ["O", "4c", 0.0538, 0.8116, 0.6011], ["O", "4c", 0.0886, 0.4959, 0.3325], ["O", "4c", 0.1096, 0.3217, 0.7313], ["O", "4c", 0.1553, 0.4941, 0.1478], ["O", "4c", 0.1636, 0.7857, 0.8346], ["O", "4c", 0.2116, 0.3196, 0.9394], ["O", "4c", 0.2386, 0.9826, 0.6422]], "relaxed_in": "r²SCAN", "starting_structure": "a measured one from the Crystallography Open Database"}, "ground_state": {"method": "r²SCAN", "program": "dft", "energy_above_hull_meV_per_atom": 7, "magnetic_order": "none"}, "notes_on_the_results": {"notes": ["The second strongest line, at 1297 cm⁻¹, is 94% as strong as the strongest, so a small error could make them change places.", "The Born charges, as means over directions and each element's atoms, are 1.31 for Cs, 1.07 for Na, 1.87 for Be, 2.02 for B and −1.65 for O. A line's dipole needn't follow from the mean Born charges, since their principal values run from 0.43 to 3.04 for B and from −2.97 to −0.88 for O."]}, "run_times": {"this_property": ["r²SCAN DFPT Γ-point phonons, permittivity and Born charges with their ground state (29 atoms, 30 k-points, further k-points of its own for the field's response): 57 s on 16 vCPUs (AMD EPYC)."]}}